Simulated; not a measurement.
{"material": "PbZr₀.₇₅Sn₀.₂₅O₃/PbZrO₃ on PbZr₀.₇₅Sn₀.₂₅O₃(001)", "family": "junctions of perovskite oxides", "design": {"substrate": "PbZr0.75Sn0.25O3", "face": "001", "first": "PbZr0.75Sn0.25O3", "second": "PbZrO3"}, "junction": "PbZr₀.₇₅Sn₀.₂₅O₃/PbZrO₃ on PbZr₀.₇₅Sn₀.₂₅O₃(001)", "structure": "perovskite", "substrate": "PbZr₀.₇₅Sn₀.₂₅O₃", "face": "(001)", "method": {"program": "dft", "version": "0.2.0 for most permittivities and relaxations of superlattices", "settings": "PAW at 520 eV. Each layer is relaxed in r²SCAN as a strained bulk crystal. Its band edges are those of a dielectric-dependent hybrid, which is PBE0 with its share of exact exchange set once to the inverse of the layer's electronic permittivity in r²SCAN. r²SCAN adds the shifts from a finer k-mesh and from spin–orbit coupling. The potentials at the atoms of an r²SCAN superlattice line up the two layers, whose middles are held while the interfaces relax, and the barriers are the mean of its two interfaces'."}, "check_against_measurements": {"summary": "The barrier for holes was compared with five measured junctions (Schafranek et al., 2011; Treske et al., 2015; Baniecki et al., 2017; Kim et al., 2019; Hoffmann et al., 2026), which are too few for a verdict. Two of the five are photoemission values that their authors think 0.3 and 0.4 eV too small, and two more junctions were left out since laboratories disagree. Its mean error was 0.58 eV in a value, more than the measured values' mean size of 0.34 eV, and 0.43 eV in a change between two junctions, which beats predicting no change (0.73 eV) only through one of the five. Two barriers calculated as 1.1 eV were measured as 0.16 and 0.30 eV, and one calculated as −0.54 eV as 0.15 eV. HSE06, which hadn't been chosen beforehand, did better on the same five, with 0.37 eV in a value and 0.16 eV in a change. The barrier for electrons did worse than predicting no change, with a mean error of 1.2 eV on six junctions, whose values were derived from valence offsets and gaps, or from tunnelling fits that their authors call underestimates (Kim et al., 2017 and 2019; Cho et al., 2021). Alloys and the gaps are unchecked.", "properties": {"barrier for holes": {"bar": "missed, with too few cases, an error in a change of 0.43 eV, against a bar of 0.35 and 0.73 for predicting no change, and an error in a value of 0.58 eV, against a bar of 0.17", "least_change_taken_as_resolved": "0.75 eV"}}, "failed": {"barrier for electrons": "an error in a change of 0.83 eV, against a bar of 0.13 and 0.27 for predicting no change"}}, "warnings": "An alloy is one small ordered cell, the interfaces are undoped, and the atoms don't vibrate. Whether a layer could be grown, or would relax its strain, separate or take another structure, is untested. Each bulk layer keeps a centre of inversion, so a ferroelectric is calculated unpolarised. The superlattice's free planes can polarise. In five junctions with a titanate, barring their moves in the plane changed the r²SCAN line-up by up to 0.05 eV. Relaxed in the DFT code's r²SCAN, eleven alloys' lattice constants lay from 0.1% below to 0.8% above the interpolated ones, so an alloy's strains can be out by that much. Two B cations in equal amounts are in rock-salt order, whose gap may be far from a random alloy's. The layers share an AO plane at one interface and a BO₂ plane at the other, and the barriers are the mean of the two. Those planes leave no charge even where the cations' valences differ, so any electron gas is left out.", "definitions": "The barrier for electrons is the second layer's conduction edge less the first's, and that for holes is the first's valence edge less the second's. Of the four methods, the last is the result, and the only one that the check against measurements speaks of. The substrate only sets the lattice in the plane. Strain is positive under tension, against a lattice that in an alloy is interpolated linearly between calculated ones.", "barriers_from_the_first_layer_into_the_second_eV": {"r²SCAN": {"electrons": 0.113, "holes": -0.063}, "HSE06": {"electrons": 0.112, "holes": -0.086}, "dielectric-dependent hybrid": {"electrons": 0.107, "holes": -0.09}, "that hybrid with spin–orbit coupling": {"electrons": 0.102, "holes": -0.091}}, "calculated_alignment": "between straddling and staggered, as one barrier is under 0.1 eV", "layers": [{"material": "PbZr₀.₇₅Sn₀.₂₅O₃", "is_an_ordered_model_of_an_alloy": true, "strains_along_the_cell_vectors_in_the_plane_percent": [0.0, 0.0], "principal_strains_in_the_plane_percent": [0.0, 0.0], "strain_along_the_growth_percent": -0.07, "mean_bonds_A": {"Zr–O": 2.102, "Sn–O": 2.074}, "mean_B_O_B_angles_degrees": {"in the plane": 158.6, "across the plane": 158.7}, "electronic_permittivity_r2scan": 5.82, "share_of_exact_exchange": 0.172, "orbitals_of_the_edges_r2scan": {"valence": {"O 2p": 0.756, "Pb 6s": 0.234}, "conduction": {"O 2s": 0.207, "O 2p": 0.083, "Zr 5s": 0.013, "Zr 4d": 0.123, "Sn 5s": 0.063, "Pb 6p": 0.506}}, "gap_eV": {"r²SCAN": 3.167, "HSE06": 3.79, "dielectric-dependent hybrid": 3.916, "that hybrid with spin–orbit coupling": 3.6}, "structure_before_relaxing_A": {"symbols": ["O", "O", "O", "O", "O", "O", "O", "O", "O", "O", "O", "O", "Zr", "Zr", "Zr", "Sn", "Pb", "Pb", "Pb", "Pb"], "cell": [[5.824, 0.0, 0.0], [0.0, 5.824, 0.0], [0.0, 0.0, 8.236]], "positions": [[1.3104, 1.6016, -0.205909], [4.2224, 1.3104, 0.205909], [1.6016, 4.5136, -0.205909], [4.5136, 4.2224, 0.205909], [0.291187, 0.0, 2.059], [2.620813, 2.912, 2.059], [1.3104, 1.6016, 4.323909], [4.2224, 1.3104, 3.912091], [1.6016, 4.5136, 4.323909], [4.5136, 4.2224, 3.912091], [-0.291187, 0.0, 6.177], [3.203187, 2.912, 6.177], [0.0, 0.0, 0.0], [2.912, 2.912, 0.0], [0.0, 0.0, 4.118], [2.912, 2.912, 4.118], [2.912, 0.0, 2.059], [0.0, 2.912, 2.059], [2.912, 0.0, 6.177], [0.0, 2.912, 6.177]]}, "structure_after_relaxing_A": {"symbols": ["O", "O", "O", "O", "O", "O", "O", "O", "O", "O", "O", "O", "Zr", "Zr", "Zr", "Sn", "Pb", "Pb", "Pb", "Pb"], "cell": [[5.824, 0.0, 0.0], [0.0, 5.824, 0.0], [0.002692, -0.005853, 8.229837]], "positions": [[1.229408, 1.679616, 7.95072], [4.139786, 1.230312, 0.28419], [1.686906, 4.587835, 7.945647], [4.597283, 4.138531, 0.279117], [0.384905, 0.034073, 2.059483], [2.528073, 2.953161, 2.074018], [1.339553, 1.591384, 4.416077], [4.223723, 1.333445, 3.817416], [1.602968, 4.484702, 4.412421], [4.487139, 4.226763, 3.81376], [5.441786, -0.039926, 6.170354], [3.298619, 2.864986, 6.155819], [0.0, 0.0, -0.0], [2.912, 2.912, 0.0], [0.001346, -0.002927, 4.114919], [2.913346, 2.909073, 4.114919], [2.944706, -0.071056, 2.078609], [-0.039963, 2.846405, 2.071932], [2.881986, 0.065203, 6.151228], [0.042655, 2.971741, 6.157905]]}}, {"material": "PbZrO₃", "is_an_ordered_model_of_an_alloy": false, "strains_along_the_cell_vectors_in_the_plane_percent": [-0.38, -0.38], "principal_strains_in_the_plane_percent": [-0.38, -0.38], "strain_along_the_growth_percent": 0.26, "mean_bonds_A": {"Zr–O": 2.105}, "mean_B_O_B_angles_degrees": {"in the plane": 156.8, "across the plane": 157.9}, "electronic_permittivity_r2scan": 5.93, "share_of_exact_exchange": 0.169, "orbitals_of_the_edges_r2scan": {"valence": {"O 2p": 0.762, "Pb 6s": 0.229, "Pb 6p": 0.005}, "conduction": {"O 2s": 0.118, "O 2p": 0.049, "Zr 4s": 0.009, "Zr 5s": 0.011, "Zr 4d": 0.278, "Pb 6p": 0.536}}, "gap_eV": {"r²SCAN": 3.216, "HSE06": 3.816, "dielectric-dependent hybrid": 3.933, "that hybrid with spin–orbit coupling": 3.611}, "structure_before_relaxing_A": {"symbols": ["O", "O", "O", "O", "O", "O", "O", "O", "O", "O", "O", "O", "Zr", "Zr", "Zr", "Zr", "Pb", "Pb", "Pb", "Pb"], "cell": [[5.824, 0.0, 0.0], [0.0, 5.824, 0.0], [0.0, 0.0, 8.285723]], "positions": [[1.3104, 1.6016, -0.207155], [4.2224, 1.3104, 0.207155], [1.6016, 4.5136, -0.207155], [4.5136, 4.2224, 0.207155], [0.291183, 0.0, 2.071431], [2.620817, 2.912, 2.071431], [1.3104, 1.6016, 4.350017], [4.2224, 1.3104, 3.935706], [1.6016, 4.5136, 4.350017], [4.5136, 4.2224, 3.935706], [-0.291183, 0.0, 6.214292], [3.203183, 2.912, 6.214292], [0.0, 0.0, 0.0], [2.912, 2.912, 0.0], [0.0, 0.0, 4.142861], [2.912, 2.912, 4.142861], [2.912, 0.0, 2.071431], [0.0, 2.912, 2.071431], [2.912, 0.0, 6.214292], [0.0, 2.912, 6.214292]]}, "structure_after_relaxing_A": {"symbols": ["O", "O", "O", "O", "O", "O", "O", "O", "O", "O", "O", "O", "Zr", "Zr", "Zr", "Zr", "Pb", "Pb", "Pb", "Pb"], "cell": [[5.824, 0.0, 0.0], [0.0, 5.824, 0.0], [0.0, 0.0, 8.288608]], "positions": [[1.243638, 1.666477, 7.990367], [4.155638, 1.245523, 0.298241], [1.668362, 4.578477, 7.990367], [4.580362, 4.157523, 0.298241], [0.400641, 0.051735, 2.072152], [2.511359, 2.963735, 2.072152], [1.243638, 1.666477, 4.442545], [4.155638, 1.245523, 3.846063], [1.668362, 4.578477, 4.442545], [4.580362, 4.157523, 3.846063], [5.423359, -0.051735, 6.216456], [3.312641, 2.860265, 6.216456], [0.0, -0.0, 0.0], [2.912, 2.912, 0.0], [0.0, -0.0, 4.144304], [2.912, 2.912, 4.144304], [2.939325, -0.085502, 2.072152], [-0.027325, 2.826498, 2.072152], [2.884675, 0.085502, 6.216456], [0.027325, 2.997502, 6.216456]]}}], "superlattice": {"thicknesses_A": {"PbZr₀.₇₅Sn₀.₂₅O₃": 22.6, "PbZrO₃": 26.9}, "atoms_held": [1, 3, 6, 8, 11, 14, 17, 20, 23, 26, 29, 31, 34, 36, 39, 42, 45, 48, 51, 53, 56, 59, 63, 66, 70, 73, 76, 79, 82, 85, 89, 92, 95, 98, 102, 105, 108, 111, 115, 118], "structure_before_relaxing_A": {"symbols": ["O", "O", "O", "O", "O", "O", "O", "O", "O", "O", "O", "O", "O", "O", "O", "O", "O", "O", "O", "O", "O", "O", "O", "O", "O", "O", "O", "O", "O", "O", "O", "O", "O", "Zr", "Zr", "Zr", "Zr", "Zr", "Zr", "Zr", "Zr", "Sn", "Sn", "Sn", "Pb", "Pb", "Pb", "Pb", "Pb", "Pb", "Pb", "Pb", "Pb", "Pb", "Pb", "O", "O", "O", "O", "O", "O", "O", "O", "O", "O", "O", "O", "O", "O", "O", "O", "O", "O", "O", "O", "O", "O", "O", "O", "O", "O", "O", "O", "O", "O", "O", "O", "O", "O", "O", "O", "O", "O", "O", "Zr", "Zr", "Zr", "Zr", "Zr", "Zr", "Zr", "Zr", "Zr", "Zr", "Zr", "Zr", "Zr", "Pb", "Pb", "Pb", "Pb", "Pb", "Pb", "Pb", "Pb", "Pb", "Pb", "Pb", "Pb", "Pb"], "cell": [[5.824, 0.0, 0.0], [0.0, 5.824, 0.0], [0.007403, -0.016096, 49.570028]], "positions": [[1.234119, 1.669373, 49.290911], [1.229408, 1.679616, 7.95072], [1.2321, 1.673763, 16.180557], [4.142478, 1.224459, 8.514027], [4.14517, 1.218606, 16.743864], [1.691617, 4.577592, 49.285838], [1.686906, 4.587835, 7.945647], [1.689598, 4.581982, 16.175484], [4.599975, 4.132678, 8.508954], [4.602667, 4.126825, 16.738791], [0.384905, 0.034073, 2.059483], [0.387597, 0.02822, 10.28932], [0.390289, 0.022367, 18.519157], [2.528073, 2.953161, 2.074018], [2.530765, 2.947308, 10.303855], [2.533457, 2.941455, 18.533692], [1.339553, 1.591384, 4.416077], [1.342245, 1.585531, 12.645914], [1.344937, 1.579678, 20.875751], [4.223723, 1.333445, 3.817416], [4.226415, 1.327592, 12.047253], [4.229107, 1.321739, 20.27709], [1.602968, 4.484702, 4.412421], [1.60566, 4.478849, 12.642258], [1.608352, 4.472996, 20.872095], [4.487139, 4.226763, 3.81376], [4.489831, 4.22091, 12.043597], [4.492523, 4.215057, 20.273434], [5.441786, 5.784074, 6.170354], [5.444478, 5.778221, 14.400191], [3.298619, 2.864986, 6.155819], [3.301311, 2.859133, 14.385656], [3.304003, 2.85328, 22.615493], [0.0, 0.0, -0.0], [0.002692, 5.818147, 8.229837], [0.005384, 5.812294, 16.459674], [2.914692, 2.906147, 8.229837], [2.917384, 2.900294, 16.459674], [0.001346, 5.821073, 4.114919], [0.004038, 5.81522, 12.344756], [0.00673, 5.809367, 20.574593], [2.913346, 2.909073, 4.114919], [2.916038, 2.90322, 12.344756], [2.91873, 2.897367, 20.574593], [2.944706, 5.752944, 2.078609], [2.947398, 5.747091, 10.308446], [2.95009, 5.741238, 18.538283], [5.784037, 2.846405, 2.071932], [5.786729, 2.840552, 10.301769], [5.789421, 2.834699, 18.531606], [2.881986, 0.065203, 6.151228], [2.884678, 0.05935, 14.381065], [0.042655, 2.971741, 6.157905], [0.045347, 2.965888, 14.387742], [0.048039, 2.960035, 22.617579], [1.251041, 1.650381, 24.405963], [1.251041, 1.650381, 32.694571], [1.251041, 1.650381, 40.983179], [4.163041, 1.229427, 25.002445], [4.163041, 1.229427, 33.291053], [4.163041, 1.229427, 41.579661], [4.155638, 1.245523, 0.298241], [1.675765, 4.562381, 24.405963], [1.675765, 4.562381, 32.694571], [1.675765, 4.562381, 40.983179], [4.587765, 4.141427, 25.002445], [4.587765, 4.141427, 33.291053], [4.587765, 4.141427, 41.579661], [4.580362, 4.157523, 0.298241], [0.408044, 0.035639, 26.776356], [0.408044, 0.035639, 35.064964], [0.408044, 0.035639, 43.353572], [2.518762, 2.947639, 26.776356], [2.518762, 2.947639, 35.064964], [2.518762, 2.947639, 43.353572], [1.251041, 1.650381, 29.146749], [1.251041, 1.650381, 37.435357], [1.251041, 1.650381, 45.723965], [4.163041, 1.229427, 28.550267], [4.163041, 1.229427, 36.838875], [4.163041, 1.229427, 45.127483], [1.675765, 4.562381, 29.146749], [1.675765, 4.562381, 37.435357], [1.675765, 4.562381, 45.723965], [4.587765, 4.141427, 28.550267], [4.587765, 4.141427, 36.838875], [4.587765, 4.141427, 45.127483], [5.430762, 5.756169, 22.632052], [5.430762, 5.756169, 30.92066], [5.430762, 5.756169, 39.209268], [5.430762, 5.756169, 47.497876], [3.320044, 2.844169, 30.92066], [3.320044, 2.844169, 39.209268], [3.320044, 2.844169, 47.497876], [0.007403, 5.807904, 24.704204], [0.007403, 5.807904, 32.992812], [0.007403, 5.807904, 41.28142], [2.919403, 2.895904, 24.704204], [2.919403, 2.895904, 32.992812], [2.919403, 2.895904, 41.28142], [2.912, 2.912, 0.0], [0.007403, 5.807904, 28.848508], [0.007403, 5.807904, 37.137116], [0.007403, 5.807904, 45.425724], [2.919403, 2.895904, 28.848508], [2.919403, 2.895904, 37.137116], [2.919403, 2.895904, 45.425724], [2.946728, 5.722402, 26.776356], [2.946728, 5.722402, 35.064964], [2.946728, 5.722402, 43.353572], [5.804078, 2.810402, 26.776356], [5.804078, 2.810402, 35.064964], [5.804078, 2.810402, 43.353572], [2.892078, 0.069406, 22.632052], [2.892078, 0.069406, 30.92066], [2.892078, 0.069406, 39.209268], [2.892078, 0.069406, 47.497876], [0.034728, 2.981406, 30.92066], [0.034728, 2.981406, 39.209268], [0.034728, 2.981406, 47.497876]]}, "structure_after_relaxing_A": {"symbols": ["O", "O", "O", "O", "O", "O", "O", "O", "O", "O", "O", "O", "O", "O", "O", "O", "O", "O", "O", "O", "O", "O", "O", "O", "O", "O", "O", "O", "O", "O", "O", "O", "O", "Zr", "Zr", "Zr", "Zr", "Zr", "Zr", "Zr", "Zr", "Sn", "Sn", "Sn", "Pb", "Pb", "Pb", "Pb", "Pb", "Pb", "Pb", "Pb", "Pb", "Pb", "Pb", "O", "O", "O", "O", "O", "O", "O", "O", "O", "O", "O", "O", "O", "O", "O", "O", "O", "O", "O", "O", "O", "O", "O", "O", "O", "O", "O", "O", "O", "O", "O", "O", "O", "O", "O", "O", "O", "O", "O", "Zr", "Zr", "Zr", "Zr", "Zr", "Zr", "Zr", "Zr", "Zr", "Zr", "Zr", "Zr", "Zr", "Pb", "Pb", "Pb", "Pb", "Pb", "Pb", "Pb", "Pb", "Pb", "Pb", "Pb", "Pb", "Pb"], "cell": [[5.824, 0.0, 0.0], [0.0, 5.824, 0.0], [0.007403, -0.016096, 49.570028]], "positions": [[1.236172, 1.669309, 49.285109], [1.229408, 1.679616, 7.95072], [1.231845, 1.673928, 16.183244], [4.142478, 1.224459, 8.514027], [4.14408, 1.218161, 16.743849], [1.687775, 4.576409, 49.281761], [1.686906, 4.587835, 7.945647], [1.689493, 4.582522, 16.177579], [4.599975, 4.132678, 8.508954], [4.60291, 4.126458, 16.7388], [0.384986, 0.035131, 2.056131], [0.387597, 0.02822, 10.28932], [0.386444, 0.020675, 18.523208], [2.525022, 2.953039, 2.082469], [2.530765, 2.947308, 10.303855], [2.534886, 2.94328, 18.535271], [1.341447, 1.589731, 4.42006], [1.342245, 1.585531, 12.645914], [1.341298, 1.583183, 20.878696], [4.228103, 1.336961, 3.817108], [4.226415, 1.327592, 12.047253], [4.224509, 1.31852, 20.282024], [1.602329, 4.484581, 4.415619], [1.60566, 4.478849, 12.642258], [1.606896, 4.474798, 20.876101], [4.485091, 4.230077, 3.813642], [4.489831, 4.22091, 12.043597], [4.494341, 4.214338, 20.275522], [5.442975, 5.783508, 6.17], [5.444478, 5.778221, 14.400191], [3.298907, 2.866553, 6.157074], [3.301311, 2.859133, 14.385656], [3.304554, 2.854415, 22.613867], [0.00243, 0.003643, -0.004297], [0.002692, 5.818147, 8.229837], [0.004925, 5.81265, 16.461431], [2.914692, 2.906147, 8.229837], [2.917435, 2.900214, 16.460257], [0.003683, 5.821754, 4.113859], [0.004038, 5.81522, 12.344756], [0.005614, 5.811546, 20.580747], [2.912884, 2.909059, 4.11813], [2.916038, 2.90322, 12.344756], [2.919108, 2.898905, 20.576162], [2.951937, 5.750275, 2.07921], [2.947398, 5.747091, 10.308446], [2.948936, 5.741155, 18.539736], [5.776631, 2.845681, 2.072611], [5.786729, 2.840552, 10.301769], [5.789233, 2.837904, 18.534376], [2.882416, 0.06344, 6.151994], [2.884678, 0.05935, 14.381065], [0.043714, 2.972375, 6.158555], [0.045347, 2.965888, 14.387742], [0.055441, 2.971196, 22.622371], [1.245212, 1.65644, 24.411414], [1.251041, 1.650381, 32.694571], [1.251069, 1.650555, 40.984138], [4.152057, 1.21769, 24.985062], [4.163041, 1.229427, 33.291053], [4.163255, 1.22949, 41.57894], [4.150959, 1.243375, 0.291057], [1.6829, 4.568543, 24.409131], [1.675765, 4.562381, 32.694571], [1.675999, 4.562257, 40.98429], [4.600949, 4.126342, 24.985668], [4.587765, 4.141427, 33.291053], [4.587646, 4.141606, 41.579055], [4.583034, 4.156748, 0.289904], [0.40265, 0.032382, 26.775543], [0.408044, 0.035639, 35.064964], [0.406531, 0.033724, 43.352767], [2.528799, 2.947502, 26.763833], [2.518762, 2.947639, 35.064964], [2.521936, 2.946504, 43.355562], [1.248686, 1.652095, 29.138348], [1.251041, 1.650381, 37.435357], [1.247336, 1.655316, 45.720817], [4.157532, 1.223066, 28.552025], [4.163041, 1.229427, 36.838875], [4.162185, 1.229293, 45.131999], [1.677848, 4.562857, 29.138935], [1.675765, 4.562381, 37.435357], [1.680716, 4.567288, 45.720523], [4.591991, 4.135602, 28.551726], [4.587765, 4.141427, 36.838875], [4.5895, 4.140158, 45.132524], [5.445096, 5.765832, 22.64029], [5.43296, 5.757752, 30.919655], [5.430762, 5.756169, 39.209268], [5.434737, 5.758556, 47.494209], [3.316688, 2.845359, 30.917447], [3.320044, 2.844169, 39.209268], [3.311881, 2.847244, 47.506203], [0.007262, 5.805999, 24.703532], [0.007403, 5.807904, 32.992812], [0.007299, 5.807896, 41.28068], [2.924028, 2.894092, 24.688514], [2.919403, 2.895904, 32.992812], [2.91963, 2.895682, 41.281873], [2.907007, 2.913739, 0.010671], [0.005042, 5.806876, 28.847781], [0.007403, 5.807904, 37.137116], [0.009987, 5.808941, 45.423632], [2.921232, 2.894513, 28.843584], [2.919403, 2.895904, 37.137116], [2.918182, 2.896204, 45.4285], [2.939799, 5.719436, 26.770055], [2.946728, 5.722402, 35.064964], [2.947631, 5.722098, 43.354604], [5.812052, 2.81055, 26.769197], [5.804078, 2.810402, 35.064964], [5.803854, 2.811688, 43.354694], [2.887309, 0.060938, 22.617504], [2.891354, 0.068778, 30.91731], [2.892078, 0.069406, 39.209268], [2.899925, 0.066285, 47.499239], [0.035417, 2.980315, 30.9175], [0.034728, 2.981406, 39.209268], [0.027709, 2.981138, 47.498995]]}}, "run_times": ["r²SCAN relaxation of a strained layer in the DFT code, 4 runs (20 atoms): 70 to 96 s each on 16 vCPUs (Intel Xeon).", "r²SCAN bands and permittivity of a strained layer in the DFT code, 2 runs (20 atoms): 90 to 182 s each on 16 vCPUs (AMD EPYC, Intel Xeon).", "r²SCAN, HSE06, dielectric-dependent hybrid and spin–orbit levels of a strained layer in the DFT code, 2 runs (20 atoms): 131 to 244 s each on 16 vCPUs (AMD EPYC).", "r²SCAN relaxation of the superlattice (120 atoms): 262 s on 16 vCPUs (AMD EPYC)."]}